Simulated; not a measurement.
{"formula": "NbMoS3", "space_group": "P2_1/m", "property": "orbital make-up of the electronic states", "method": {"name": "r²SCAN, with Löwdin's projections of the states", "program": "our DFT code", "known_error": "In our tests on 61 crystals, our DFT code and VASP agreed within 0.05 eV on a centre and 1 point on a share nine times in ten, but another choice of orbitals often changes a share by 10 to 60% of itself, and typically moves a centre by 0.1 eV, or by 0.3 for an early metal's d and 0.7 for a metal's p."}, "notes": ["Our DFT code projects the states on free atoms' orbitals, made orthogonal by Löwdin's method, and our own script averages over energy, so counts and shares are approximate.", "A shell's centre is the mean energy of the middle 80% of its filled states, over all its element's atoms, and its marks are the means around their 10% and 90% points. Its count includes its share of the bonds, so a formally empty shell has one too.", "Energies are from the Fermi level, and states are counted down to −17 eV. A shell may have gaps between its marks, so its centre is a mean and needn't be a level. Weight in a distant band can pull a mark far out, and the centre too.", "Densities of states are of both spins, and are converged to about 5%, except beside narrow peaks and in dips. Those at the Fermi level are averaged over about 0.1 eV, so beside a steep edge they take in its tail.", "The rest of the states lies in shells that aren't named, such as most elements' outer s, or in no orbital, as between the atoms. Most metals' empty p shells aren't projected on, so their neighbours' counts and shares take in part of that weight."], "structure": {"cell": {"a": 6.233, "b": 3.276, "c": 8.759, "beta": 103.82}, "sites": [["Nb", "2e", 0.1894, 0.25, 0.4923], ["Mo", "2e", 0.3875, 0.25, 0.879], ["S", "2e", 0.5315, 0.25, 0.3362], ["S", "2e", 0.7681, 0.25, 0.9843], ["S", "2e", 0.9954, 0.25, 0.7017]], "relaxed_in": "r²SCAN", "starting_structure": "a calculated one from the Alexandria database"}, "values": {"filled_shells": {"Nb 4d": {"electrons_per_atom": 4.1, "centre_eV": -3.23, "lower_mark_eV": null, "upper_mark_eV": -0.5}, "Mo 4d": {"electrons_per_atom": 5.1, "centre_eV": -3.54, "lower_mark_eV": null, "upper_mark_eV": -0.9}, "S 3p": {"electrons_per_atom": 4.4, "centre_eV": -4.38, "lower_mark_eV": -6.4, "upper_mark_eV": -2.1}}, "states_at_the_fermi_level_per_eV_per_atom": 0.29, "mean_states_per_eV_per_atom_in_ranges_from_the_fermi_level": {"−1.5 to 0 eV": 0.45, "−0.3 to 0 eV": 0.39, "0 to 0.3 eV": 0.29, "0 to 1.5 eV": 0.45}, "shares_at_the_fermi_level_percent": {"Nb 4d": 54, "Mo 4d": 22, "S 3p": 19, "the rest": 4}, "states_at_the_fermi_level_per_eV_per_atom_of_its_element": {"Nb 4d": 0.79, "Mo 4d": 0.33, "S 3p": 0.094}}, "ground_state": {"method": "r²SCAN", "program": "our DFT code", "energy_above_hull_meV_per_atom": 58, "magnetic_order": "none"}, "notes_on_the_results": {"notes": ["Part of Nb 4d lies far down, among the s bands, which pull its lower mark down to −9.0 eV, so that isn't given as a value.", "Part of Mo 4d lies far down, among the s bands, which pull its lower mark down to −8.3 eV, so that isn't given as a value.", "Within 1.5 eV of the Fermi level the density of states, per eV and atom and averaged over about 0.1 eV, is highest (0.69) at −1.40 eV. Within 1.5 eV of the Fermi level it is lowest (0.17) at −0.55 eV."]}, "run_times": {"this_property": ["Our DFT code, r²SCAN single point with density of states (10 atoms, 264 k-points, 1,760-point k-mesh for the density of states): 49 s on 16 vCPUs (Intel Xeon)."]}}